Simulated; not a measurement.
{"material": "amorphous SiO₂/largely crystalline HfO₂ with an oxide layer of 50% Sm and 50% Te", "family": "dipole layers between amorphous silica and largely crystalline hafnia", "design": {"dopant": "Sm", "codopant": "Te", "share": 50}, "added_cations_1e14_per_cm2": {"Sm": 3.63, "Te": 3.63}, "method": "Learned potentials made this structure. NEP89 quenched the two films, and PET-MAD relaxed them, and then, with every mass set to 25 u, melted the middle of the stack at 5000 K, held it at 3200 K for 4.5 ps, cooled it to 1400 K in 9 ps and then to 100 K, and relaxed it. r²SCAN in our DFT code at 500 eV (PAW, Γ point, dipole correction) then relaxed it for up to 12 steps, towards 0.12 eV/Å. Atoms tagged 0 stayed where the potentials put them, and those tagged 2 moved as one body. The undoped stacks' and crystalline oxides' values were calculated beforehand in our DFT code, with the same PAW files. A threshold shift is the vacuum step of a blank, which is the same stack with a layer of HfO₂, less this stack's. The learned potential is poor for open 4f shells, so it melted Y in place of Sm, and only the DFT relaxation tells the two apart. There Sm is trivalent, with its 4f electrons held in the core, so their levels are left out of the gap.", "check_against_measurements": "This method missed its check: for six elements, differences between mean shifts were 0.32 V off, where 0.25 was allowed and predicting no change gives 0.44. That supports a large change's direction, and not its size. The other quantities are unchecked. No measured shift was compared for Sm. No measured shift was compared for Te.", "limits": "There is no silicon channel, gate metal or fixed charge, and the layer was put at the interface by hand. The potentials have no explicit long-range electrostatics. PET-MAD's energies favour large dipoles more than r²SCAN's do, so it probably exaggerates differences between layers. The slab's free faces can set its gap. The melt's height is fixed by an assumed volume for each oxide, which the added thickness mostly repeats.", "note": "This is one small glass. Its step scatters from glass to glass by 0.6 to 1.2 V, depending on the layer, so only the mean of many is a prediction. A state's shares are as our DFT code divides it among the atoms, and another division would give other shares.", "caution": "Some of these results are doubtful; see the notes after them.", "zero_of_the_shifts": "The blank only adds HfO₂ to HfO₂, which should shift nothing, yet its vacuum step lies 0.26 ± 0.05 V from that of the stack with no layer, for an unknown cause. So the zero of these shifts is unsure by about that much, and those from the blank were mostly more negative than the measured ones.", "threshold_shift_of_all_cells_V": {"mean": -0.492, "standard_error": 0.078, "cells": 128, "mean_from_the_stack_with_no_layer": -0.228}, "r2SCAN": {"vacuum_step_hafnia_less_silica_eV": 0.119, "slab_gap_eV": 2.89, "highest_filled_state_shares": {"Si": 0.0, "O": 0.94, "Hf": 0.05, "Te": 0.0, "Sm": 0.01}, "lowest_empty_state_shares": {"Si": 0.04, "O": 0.44, "Hf": 0.01, "Te": 0.5, "Sm": 0.0}, "threshold_shift_V": -2.201, "largest_force_left_eV_per_angstrom": 0.219, "dopants": {"Sm": {"effective_coordination_number": 5.96, "oxygen_bond_angstrom": 2.355, "share_of_its_oxygens_on_Si": 0.19, "share_of_its_oxygens_on_Hf": 0.67}, "Te": {"effective_coordination_number": 3.1, "oxygen_bond_angstrom": 1.903, "share_of_its_oxygens_on_Si": 0.23, "share_of_its_oxygens_on_Hf": 0.54}}, "Si_O_Si_bridges": 45, "oxygens_on_one_Si": 6, "O_O_bonds": 0}, "structure_from_the_learned_potentials": {"cell_angstrom": [10.5, 10.5, 30.0], "elements": "Si Si Si O O Si O Si O O O O O Si O Si O Si O O O Si O O Si O O O O O Si Si Si O Si Si O Si O O O O Si O Si O O O O O Si Si O O O Si Si O O O Si O O Si O O O O O O O O Hf O O O Hf O O O O O O O O O O O Hf Hf O O O O Hf O Hf Hf Hf Hf Hf O O O O Hf O Hf O Hf Hf O O O O Hf O O Hf O Hf Hf Hf O O Hf Hf O Hf Hf O O O O Hf O O O O O O O O O Te O O Te O Sm O O O O Te Sm O O O Te O Sm O O O Sm", "tags": "1000001001111010101000100000111111001100000110100011111111101111011010001222122122122221111112211121212112121222112111222112211122122121112212211111111111111111111111", "positions_angstrom": [[5.707, 9.877, 11.92], [4.351, 6.326, 8.965], [2.448, 8.462, 8.116], [2.838, 4.144, 6.276], [7.627, 9.33, 5.418], [5.653, 1.527, 7.865], [5.294, 0.595, 9.112], [7.677, 0.293, 6.112], [6.146, 0.677, 6.546], [3.207, 1.021, 10.529], [8.41, 7.64, 12.335], [4.032, 6.069, 10.527], [7.08, 9.567, 11.084], [7.079, 5.138, 6.218], [9.331, 10.166, 12.105], [1.261, 4.443, 6.526], [2.151, 4.285, 10.587], [0.442, 7.311, 6.467], [4.538, 9.308, 10.912], [1.574, 8.473, 6.732], [0.241, 3.421, 5.724], [9.214, 2.897, 6.041], [8.77, 5.023, 12.332], [8.537, 1.519, 5.382], [8.112, 7.9, 6.048], [5.745, 7.101, 8.806], [7.882, 7.853, 7.669], [10.353, 6.924, 7.917], [10.099, 3.807, 10.382], [0.677, 1.36, 11.55], [0.086, 7.535, 9.414], [9.596, 1.102, 11.342], [7.832, 6.214, 11.777], [0.442, 6.19, 10.232], [7.291, 6.694, 8.658], [4.309, 4.074, 6.954], [8.687, 5.225, 16.714], [8.56, 8.947, 11.365], [3.362, 9.729, 8.464], [4.557, 2.524, 7.267], [8.149, 4.062, 5.657], [8.451, 0.153, 7.53], [8.473, 1.536, 8.399], [9.416, 8.455, 10.072], [4.034, 10.366, 9.763], [7.405, 5.312, 7.81], [1.407, 8.461, 9.366], [3.285, 7.091, 8.03], [7.002, 2.208, 8.468], [9.685, 7.836, 5.614], [6.438, 9.014, 14.91], [9.67, 3.726, 11.956], [7.837, 6.332, 10.15], [3.636, 5.114, 12.85], [8.814, 2.338, 12.085], [1.19, 2.041, 12.962], [3.946, 1.858, 11.717], [9.106, 1.064, 9.816], [5.394, 9.83, 15.882], [4.376, 4.826, 8.389], [3.561, 4.691, 11.27], [6.309, 5.99, 12.307], [2.834, 2.089, 12.888], [0.814, 4.669, 9.746], [0.984, 4.418, 8.145], [5.242, 0.94, 12.192], [4.452, 3.316, 11.196], [9.368, 2.627, 7.639], [0.661, 1.21, 14.206], [7.318, 6.586, 5.484], [1.026, 5.926, 5.888], [5.529, 4.662, 6.029], [1.291, 9.883, 20.462], [3.813, 6.433, 22.796], [6.3, 1.187, 24.555], [3.813, 9.932, 22.797], [6.582, 3.107, 20.409], [6.343, 6.433, 22.598], [1.096, 6.429, 22.619], [5.07, 4.749, 20.933], [6.299, 4.684, 24.552], [3.501, 1.179, 24.616], [5.719, 1.243, 20.81], [8.74, 8.181, 24.618], [1.055, 4.68, 24.575], [6.3, 8.189, 24.548], [9.07, 2.926, 22.804], [9.191, 1.056, 16.96], [6.376, 9.85, 20.458], [3.866, 8.08, 19.326], [5.154, 8.149, 20.937], [10.384, 4.901, 20.991], [2.586, 6.491, 18.757], [6.342, 9.94, 22.594], [2.352, 6.43, 24.198], [1.226, 9.167, 15.89], [1.273, 6.353, 20.547], [1.245, 7.881, 17.541], [10.187, 1.178, 23.098], [9.808, 1.23, 18.868], [7.593, 9.931, 24.183], [2.46, 8.1, 20.82], [1.097, 9.931, 22.618], [4.292, 4.478, 17.031], [2.408, 4.643, 20.544], [2.352, 2.928, 24.198], [5.656, 4.883, 14.835], [10.184, 4.678, 23.101], [7.63, 8.164, 20.776], [7.593, 6.431, 24.185], [2.352, 9.93, 24.199], [9.069, 9.929, 22.802], [10.348, 8.208, 20.971], [2.758, 0.845, 20.742], [6.344, 2.929, 22.596], [1.604, 2.678, 20.408], [3.286, 2.833, 19.122], [8.14, 2.399, 19.36], [7.592, 2.927, 24.184], [3.5, 8.18, 24.615], [4.931, 4.682, 23.079], [3.95, 4.75, 19.146], [6.56, 6.37, 20.47], [1.097, 2.924, 22.616], [3.815, 2.931, 22.8], [9.027, 8.2, 19.331], [3.417, 0.819, 18.669], [2.413, 9.342, 18.683], [4.93, 8.184, 23.077], [4.932, 1.182, 23.078], [0.887, 6.279, 16.237], [1.056, 8.182, 24.576], [8.739, 4.677, 24.616], [7.798, 6.566, 18.795], [10.186, 8.18, 23.1], [7.714, 4.748, 20.834], [10.455, 1.061, 20.928], [7.829, 10.076, 19.003], [1.056, 1.182, 24.575], [8.742, 1.177, 24.617], [0.174, 3.114, 19.018], [9.07, 6.43, 22.806], [3.499, 4.682, 24.613], [10.44, 9.556, 18.785], [4.812, 2.86, 16.126], [0.028, 6.724, 18.904], [6.683, 2.799, 16.098], [9.601, 6.52, 15.703], [5.844, 9.122, 13.35], [9.97, 10.39, 15.372], [3.362, 8.036, 16.772], [5.182, 6.558, 18.828], [6.079, 4.152, 18.758], [9.521, 8.077, 16.846], [3.215, 9.528, 15.592], [6.999, 0.661, 17.098], [5.065, 1.693, 17.665], [6.505, 7.424, 15.277], [4.962, 9.834, 18.966], [5.023, 6.211, 13.731], [7.788, 9.876, 15.172], [6.414, 5.627, 17.061], [0.487, 3.557, 12.91], [3.021, 0.564, 16.619], [1.367, 1.085, 18.822], [9.186, 4.655, 19.174]]}, "structure_after_r2SCAN": {"cell_angstrom": [10.5, 10.5, 30.0], "elements": "Si Si Si O O Si O Si O O O O O Si O Si O Si O O O Si O O Si O O O O O Si Si Si O Si Si O Si O O O O Si O Si O O O O O Si Si O O O Si Si O O O Si O O Si O O O O O O O O Hf O O O Hf O O O O O O O O O O O Hf Hf O O O O Hf O Hf Hf Hf Hf Hf O O O O Hf O Hf O Hf Hf O O O O Hf O O Hf O Hf Hf Hf O O Hf Hf O Hf Hf O O O O Hf O O O O O O O O O Te O O Te O Sm O O O O Te Sm O O O Te O Sm O O O Sm", "tags": "1000001001111010101000100000111111001100000110100011111111101111011010001222122122122221111112211121212112121222112111222112211122122121112212211111111111111111111111", "positions_angstrom": [[5.705, 9.968, 11.836], [4.351, 6.326, 8.965], [2.448, 8.462, 8.116], [2.838, 4.144, 6.276], [7.627, 9.33, 5.418], [5.653, 1.527, 7.865], [5.291, 0.595, 9.097], [7.677, 0.293, 6.112], [6.146, 0.677, 6.546], [3.189, 1.107, 10.455], [8.363, 7.682, 12.284], [3.985, 6.116, 10.509], [7.062, 9.619, 10.984], [7.079, 5.138, 6.218], [9.298, 10.187, 12.07], [1.261, 4.443, 6.526], [2.118, 4.295, 10.564], [0.442, 7.311, 6.467], [4.499, 9.366, 10.897], [1.574, 8.473, 6.732], [0.241, 3.421, 5.724], [9.214, 2.897, 6.041], [8.75, 5.056, 12.322], [8.537, 1.519, 5.382], [8.112, 7.9, 6.048], [5.745, 7.101, 8.806], [7.882, 7.853, 7.669], [10.353, 6.924, 7.917], [10.057, 3.832, 10.368], [0.656, 1.389, 11.527], [0.078, 7.547, 9.414], [9.578, 1.125, 11.34], [7.805, 6.24, 11.756], [0.425, 6.205, 10.231], [7.291, 6.694, 8.658], [4.309, 4.074, 6.954], [8.484, 5.346, 16.539], [8.527, 8.984, 11.317], [3.362, 9.729, 8.464], [4.557, 2.524, 7.267], [8.149, 4.062, 5.657], [8.451, 0.153, 7.53], [8.473, 1.536, 8.399], [9.409, 8.482, 10.039], [4.003, 10.412, 9.748], [7.405, 5.312, 7.81], [1.406, 8.461, 9.36], [3.285, 7.091, 8.03], [7.002, 2.208, 8.468], [9.685, 7.836, 5.614], [6.401, 9.116, 14.818], [9.638, 3.75, 11.951], [7.859, 6.335, 10.128], [3.521, 5.239, 12.809], [8.785, 2.36, 12.067], [1.176, 2.062, 12.945], [3.928, 1.934, 11.659], [9.105, 1.078, 9.806], [5.303, 9.866, 15.77], [4.376, 4.826, 8.389], [3.5, 4.749, 11.266], [6.281, 6.005, 12.256], [2.817, 2.143, 12.827], [0.781, 4.68, 9.742], [0.984, 4.418, 8.145], [5.246, 1.033, 12.084], [4.431, 3.405, 11.177], [9.368, 2.627, 7.639], [0.68, 1.208, 14.174], [7.318, 6.586, 5.484], [1.026, 5.926, 5.888], [5.529, 4.662, 6.029], [1.03, 9.968, 20.291], [3.605, 6.592, 22.661], [6.092, 1.346, 24.42], [3.605, 10.092, 22.662], [6.355, 3.264, 20.299], [6.135, 6.593, 22.463], [0.888, 6.588, 22.484], [4.874, 4.882, 20.81], [6.092, 4.844, 24.417], [3.293, 1.338, 24.481], [5.502, 1.397, 20.667], [8.532, 8.34, 24.483], [0.847, 4.839, 24.44], [6.092, 8.349, 24.413], [8.862, 3.085, 22.669], [9.005, 1.321, 16.844], [6.09, 10.001, 20.309], [3.631, 8.2, 19.164], [4.929, 8.298, 20.784], [10.147, 5.116, 20.863], [2.384, 6.511, 18.606], [6.134, 10.099, 22.459], [2.144, 6.59, 24.064], [1.237, 8.908, 15.599], [1.07, 6.472, 20.432], [1.205, 7.652, 17.291], [9.98, 1.337, 22.963], [9.607, 1.451, 18.766], [7.385, 10.09, 24.048], [2.262, 8.217, 20.673], [0.889, 10.09, 22.483], [3.943, 4.618, 16.9], [2.2, 4.754, 20.454], [2.144, 3.088, 24.063], [5.348, 5.101, 14.739], [9.977, 4.837, 22.966], [7.419, 8.349, 20.673], [7.385, 6.59, 24.05], [2.144, 10.09, 24.064], [8.862, 10.088, 22.667], [10.142, 8.341, 20.827], [2.52, 0.88, 20.51], [6.137, 3.088, 22.461], [1.444, 2.768, 20.318], [3.107, 2.906, 19.049], [7.909, 2.556, 19.213], [7.385, 3.087, 24.05], [3.292, 8.34, 24.48], [4.723, 4.842, 22.944], [3.734, 4.818, 19.045], [6.346, 6.564, 20.362], [0.889, 3.084, 22.481], [3.608, 3.091, 22.665], [8.794, 8.382, 19.226], [3.116, 0.929, 18.422], [2.01, 9.282, 18.458], [4.722, 8.343, 22.942], [4.725, 1.342, 22.943], [0.674, 6.078, 16.047], [0.848, 8.341, 24.441], [8.531, 4.837, 24.481], [7.564, 6.768, 18.652], [9.978, 8.34, 22.966], [7.48, 4.921, 20.668], [10.31, 1.255, 20.793], [7.448, 10.166, 18.809], [0.849, 1.341, 24.44], [8.535, 1.336, 24.482], [0.053, 3.279, 18.948], [8.862, 6.589, 22.671], [3.291, 4.841, 24.478], [10.014, 9.896, 18.765], [4.489, 3.096, 15.897], [-0.14, 6.922, 18.745], [6.357, 3.125, 15.985], [9.448, 6.534, 15.482], [5.844, 9.237, 13.254], [9.967, 10.402, 15.486], [3.374, 7.998, 16.684], [4.948, 6.655, 18.757], [5.784, 4.176, 18.612], [9.49, 8.111, 16.574], [3.154, 9.426, 15.425], [6.774, 0.908, 16.951], [4.664, 1.842, 17.333], [6.444, 7.505, 15.069], [4.611, 9.985, 18.839], [4.919, 6.419, 13.569], [7.73, 9.982, 15.088], [6.177, 5.73, 16.917], [0.457, 3.574, 12.894], [2.765, 0.451, 16.379], [1.146, 1.213, 18.537], [8.977, 4.816, 18.983]]}, "notes_on_the_results": {"known_limit": "Where our DFT code holds a lanthanide's 4f shell in the core, it uses pslibrary's PAW files with an added f projector. That projector was set by agreement with VASP, so a repeat in VASP isn't wholly independent. "}, "run_times": ["melt and quench of 2 cells with the learned potential PET-MAD, 64 runs (166 atoms): 2,149 to 7,914 s each on 4 vCPUs (AMD EPYC, Intel Xeon).", "r²SCAN relaxation in our DFT code, 128 runs (166 atoms): 129 to 959 s each on 16 vCPUs (AMD EPYC, Intel Xeon).", "HSE06 single point in our DFT code, 4 runs (166 atoms): 522 to 1,186 s each on 16 vCPUs (AMD EPYC, Intel Xeon)."]}